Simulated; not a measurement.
{"material": "amorphous Si₅₅La₃₀Ti₁₀B₅ oxide", "nominal_atomic_percent": {"B": 1.77, "La": 10.62, "O": 64.6, "Si": 19.47, "Ti": 3.54}, "how_its_cells_were_made": "The learned potential PET-MAD-S 1.6 cooled 6 melts of about 99 atoms (starting temperature 4000 to 4400 K) at 110 to 120 K/ps, with its pressure corrected to DFT's, to 45% of their starting temperature, and then to 300 K in a few ps. VASP, in r²SCAN+rVV10 without spin, then relaxed each glass's atoms and volume at 0 K. Springs kept the hot anions from pairing. So fast a quench leaves more disorder than a real glass has, and the composition may really crystallise or unmix.", "cell": "Number 3 of 6. One cell's values scatter about the glass's.", "atoms_in_the_cell": {"B": 2, "La": 10, "O": 64, "Si": 19, "Ti": 4}, "structure": {"method": "A learned potential's quench, last relaxed in r²SCAN+rVV10 by our DFT code.", "cubic_cell_side_angstrom": 11.343, "positions_angstrom": {"B": [[0.93, 6.62, 6.0], [9.44, 2.49, 0.44]], "La": [[4.7, 3.49, 4.01], [4.39, 8.7, 4.98], [9.22, 5.57, 0.46], [8.52, 10.97, 9.99], [6.35, 7.4, 10.57], [3.18, 0.22, 6.91], [7.08, 10.08, 2.61], [1.25, 2.34, 2.21], [9.75, 5.63, 4.44], [2.0, 9.74, 2.31]], "O": [[4.67, 1.15, 10.58], [5.2, 6.02, 2.95], [1.79, 9.61, 11.04], [0.26, 4.66, 3.1], [3.48, 10.49, 9.18], [7.17, 0.59, 7.82], [2.14, 3.22, 4.25], [2.78, 5.63, 3.67], [6.81, 6.99, 6.62], [0.26, 7.54, 5.28], [2.77, 1.92, 8.73], [6.26, 9.96, 9.07], [7.95, 5.41, 9.83], [2.85, 7.86, 9.23], [3.34, 5.98, 0.99], [3.4, 7.96, 2.83], [0.86, 0.51, 9.98], [8.85, 2.99, 3.88], [10.95, 5.4, 10.32], [6.66, 5.72, 0.71], [9.79, 1.55, 6.02], [0.73, 1.16, 7.41], [9.84, 0.13, 8.3], [8.54, 3.1, 1.32], [5.18, 2.22, 7.74], [3.52, 3.49, 1.77], [7.97, 6.06, 2.93], [5.28, 4.93, 5.78], [0.92, 5.3, 5.53], [7.69, 9.45, 6.96], [10.63, 3.23, 0.38], [4.33, 9.09, 11.08], [2.84, 9.1, 6.82], [6.41, 2.5, 2.87], [4.95, 10.55, 3.34], [4.16, 1.34, 4.88], [3.74, 4.11, 10.38], [0.03, 9.58, 3.39], [4.27, 7.01, 7.11], [2.81, 10.49, 4.61], [9.21, 9.93, 1.32], [0.36, 11.2, 1.15], [9.25, 1.39, 11.1], [11.05, 1.08, 3.36], [6.54, 10.68, 0.23], [11.02, 10.49, 6.14], [6.16, 3.32, 10.07], [9.14, 10.19, 4.15], [9.26, 4.2, 6.02], [7.64, 3.28, 8.1], [5.26, 10.45, 6.56], [10.62, 9.67, 10.6], [8.47, 8.26, 10.76], [8.46, 0.77, 2.52], [9.09, 7.84, 5.45], [2.89, 0.63, 2.5], [10.41, 7.51, 1.09], [0.45, 3.05, 9.33], [6.46, 8.0, 1.67], [7.25, 2.29, 5.82], [1.6, 6.81, 7.18], [5.85, 5.36, 8.41], [6.68, 8.65, 4.61], [1.56, 4.05, 0.27]], "Si": [[3.05, 9.23, 10.06], [10.59, 0.5, 6.96], [6.53, 10.45, 7.51], [0.27, 4.01, 10.61], [2.85, 7.71, 7.61], [6.61, 6.46, 2.16], [0.51, 10.66, 10.98], [7.96, 2.31, 2.66], [1.19, 1.7, 8.9], [7.59, 8.22, 5.87], [6.98, 4.36, 9.14], [3.78, 0.22, 3.81], [8.82, 2.75, 5.51], [9.72, 8.73, 0.36], [3.65, 6.41, 2.53], [3.15, 4.4, 0.51], [5.56, 5.97, 6.92], [1.5, 4.69, 4.14], [6.76, 2.13, 7.36]], "Ti": [[10.15, 11.08, 2.75], [4.52, 2.62, 9.58], [10.48, 9.22, 4.97], [5.18, 10.75, 10.48]]}}, "density": {"method": "The volume that VASP's r²SCAN+rVV10 gave after the learned potential's quench.", "known_error": "It was 4% from the measured density (root mean square) in 45 oxide glasses and dense films.", "g_per_cm3": 3.6}, "thermal_conductivity": {"method": "Calculated by the harmonic theory of Allen and Feldman, in r²SCAN+rVV10 without spin, by our plane-wave PAW DFT code. That relaxed the cell's atoms again at its volume, to 0.003 eV/Å, and found its force constants by perturbation theory, at 500 eV and Γ. They were interpolated to 4×4×4 wavevectors, with the long-ranged forces of the Born charges. A mode's diffusivity sums its couplings to the others by the heat flux, and we gave that sum's delta function a Gaussian's standard deviation of 1.3 meV, which is four spacings of the lower half of the modes. The modes have Bose–Einstein statistics, and the structure is frozen at every temperature. Anharmonicity, the long free paths of sound waves, any electrons' heat and a film's interfaces are left out.", "known_error": "It usually reads low, and it failed its check on films. For about 55 bulk oxide glasses at room temperature, it gave a median 0.8 of the measured value, and 0.65 to 1.1 for eight in ten. About a quarter of those were measured as diffusivities, which we multiplied by our own heat capacities. For 19 oxide and nitride films the median was 0.8 too, but that range was 0.5 to 1.6, and it predicted the changes between one laboratory's films no better than assuming none. In–Zn and In–Ga–Zn oxides read 0.45 to 0.75, and no oxide of Hf or Zr could be checked. Other temperatures are nearly unchecked, and the cold values can be much lower still, as Si₃N₄'s was at 100 K.", "at_300_k_w_per_m_k": 0.61, "along_x_y_and_z_at_300_k_w_per_m_k": [0.647, 0.61, 0.573], "by_temperature_w_per_m_k": {"100 K": 0.338, "150 K": 0.443, "200 K": 0.516, "250 K": 0.569, "300 K": 0.61, "400 K": 0.667, "500 K": 0.703, "600 K": 0.727}}, "dielectric_response": {"method": "Perturbation theory in r²SCAN+rVV10 by our DFT code, on a shifted 2×2×2 mesh, with the ions' part from the harmonic modes at Γ. One soft mode can dominate that part in a cell.", "known_error": "These weren't themselves checked against measurements. In 356 oxide cells both constants were a median 2% above those of a method in VASP, whose static constant erred by about 25% against measured oxides. That one was 1.6 to 1.8 times too high for five of nine films with much La or Zr, and only 0.4 to 0.6 of the four highest measured constants, those of Nb₂O₅, SrTa₂O₆, LaLuO₃ and a bismuth borate.", "electronic_dielectric_constant": 2.91, "static_dielectric_constant": 8.85, "mean_born_charges_e": {"B": 2.36, "La": 3.93, "O": -1.92, "Si": 3.28, "Ti": 4.08}}, "run_times": ["r²SCAN+rVV10 relaxation, perturbation theory with a field and Allen–Feldman sums in our DFT code (99 atoms): 523 s on 16 vCPUs (AMD EPYC)."]}